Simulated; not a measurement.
{"formula": "K3NO4", "space_group": "Pnma", "property": "spin–orbit splittings at the band edges", "method": {"name": "r²SCAN with spin–orbit coupling", "program": "dft", "known_error": "In our tests on 11 semiconductors with no atom heavier than tellurium, r²SCAN's split-off energies were typically 5% under the measured ones (in Carrier and Wei, arXiv:cond-mat/0403409), while its gaps are usually too narrow, and its spin splittings have had only one test against measurement (Sakano et al., arXiv:1205.3005)."}, "notes": ["The bands, and so the gap, were made self-consistent with spin–orbit coupling, with no atom moved.", "The crystal has an inversion, which with time reversal keeps every level twofold, so no band's spins are split.", "The remaining notes are on the crystal's structure and ground state.", "The gap in r²SCAN is typically 20 to 30% too narrow, by our tests."], "structure": {"cell": {"a": 10.86, "b": 7.934, "c": 5.679}, "sites": [["K", "4c", 0.0685, 0.25, 0.1252], ["K", "8d", 0.1435, 0.0081, 0.6761], ["N", "4c", 0.384, 0.25, 0.7874], ["O", "4c", 0.2728, 0.25, 0.9074], ["O", "4c", 0.4797, 0.25, 0.9505], ["O", "8d", 0.1077, 0.6062, 0.1497]], "relaxed_in": "r²SCAN", "starting_structure": "a measured one from the Crystallography Open Database"}, "values": {"r²SCAN_gap_without_the_coupling_eV": 4.47, "r²SCAN_gap_with_the_coupling_eV": 4.47, "valence_top_at": "Γ", "conduction_bottom_at": "Γ", "valence_spin_splitting_meV": 0, "valence_spin_splitting_coefficient_α_eV_Å": 0, "conduction_spin_splitting_meV": 0, "conduction_spin_splitting_coefficient_α_eV_Å": 0}, "ground_state": {"method": "r²SCAN", "program": "dft", "energy_above_hull_meV_per_atom": 0, "magnetic_order": "none"}, "notes_on_the_results": {"notes": ["Without the coupling, neither edge is a threefold level that lies clear of the other bands, so no split-off energy is given."]}, "run_times": {"this_property": ["r²SCAN+SOC single point with band energies (32 atoms, 24 k-points, with a search for the band edges over many further k-points): 28 s on 16 vCPUs (AMD EPYC)."]}}